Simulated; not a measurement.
{"formula": "ZnS", "space_group": "P6_3mc", "property": "spin–orbit splittings at the band edges", "method": {"name": "r²SCAN with spin–orbit coupling", "program": "dft", "known_error": "In our tests on 11 semiconductors with no atom heavier than tellurium, r²SCAN's split-off energies were typically 5% under the measured ones (in Carrier and Wei, arXiv:cond-mat/0403409), while its gaps are usually too narrow, and its spin splittings have had only one test against measurement (Sakano et al., arXiv:1205.3005)."}, "notes": ["The bands, and so the gap, were made self-consistent with spin–orbit coupling, with no atom moved.", "The remaining notes are on the crystal's structure and ground state.", "The gap in r²SCAN is typically 20 to 30% too narrow, by our tests."], "structure": {"cell": {"a": 3.806, "c": 6.245}, "sites": [["Zn", "2b", "1/3", "2/3", 0], ["S", "2b", "1/3", "2/3", 0.3743]], "relaxed_in": "r²SCAN", "starting_structure": "a measured one from the Crystallography Open Database"}, "values": {"r²SCAN_gap_without_the_coupling_eV": 2.78, "r²SCAN_gap_with_the_coupling_eV": 2.76, "valence_top_at": "Γ", "conduction_bottom_at": "Γ", "valence_split_off_energy_eV": 0.055, "valence_spin_splitting_meV": 0, "valence_spin_splitting_coefficient_α_eV_Å": "under 0.05", "conduction_spin_splitting_meV": 0, "conduction_spin_splitting_coefficient_α_eV_Å": "under 0.05"}, "measured": ["The measured band gap is 3.87 eV, at an unstated temperature, taken here to be of the form with space group P6_3mc (quoted by Ulian et al., American Mineralogist, 2020).", "A measured gap includes the effects of vibrations and of spin–orbit coupling, which usually narrow it, and an optical one is lower again by the exciton's binding. Where the gap is indirect, a value that isn't said to be direct or indirect may be the lowest direct gap.", "Measured: band gap 3.91 eV (2H, 2 K, gap at Gamma)."], "ground_state": {"method": "r²SCAN", "program": "dft", "energy_above_hull_meV_per_atom": 0, "magnetic_order": "none"}, "notes_on_the_results": {"notes": ["Without the coupling, the valence edge at Γ has three levels within 84 meV. With it, the second pair of levels there lies 27 meV lower than the first, and the third 112 meV lower. That fits one threefold level which the crystal field has split, with a split-off energy of 55 meV, though the levels' orbitals weren't examined.", "Without the coupling, the conduction edge isn't a threefold level that lies clear of the other bands, so it gets no split-off energy.", "Spins at the valence edge: the band's two branches lie within 1 meV of each other. Near Γ they have no splitting that is linear in k, or one with a coefficient under 0.05 eV Å.", "Spins at the conduction edge: the band's two branches lie within 1 meV of each other. Near Γ they have no splitting that is linear in k, or one with a coefficient under 0.05 eV Å."]}, "run_times": {"this_property": ["r²SCAN+SOC single point with band energies (4 atoms, 144 k-points, with a search for the band edges): 57 s on 4 vCPUs (Intel Xeon)."]}}